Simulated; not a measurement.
{"formula": "Si", "space_group": "Fd-3m", "property": "a dopant's or impurity's charge states, levels and formation energy", "of": {"defect": "interstitial Pt"}, "series": ["Guests between the atoms in Si (Fd-3m)", "Pt between the atoms in different crystals"], "results": {"r²SCAN": {"method": {"name": "r²SCAN supercell at one k-point, searched from several starting structures in PBEsol, corrected for its size, and set against HSE06's band edges, with the energies of the states that are stable or nearly so from a larger supercell of 128 atoms at four k-points", "program": "VASP 6.6.1 for the supercells and the alignment of the band edges, and our DFT code for the host's permittivities, gap in HSE06 and competing phases, with our own scripts for the search, the relaxations and the size correction", "known_error": "As it's run here, against 10 measured levels of interstitials (all in Si or Ge), this method was 0.08 eV off on average, or 7% of the gap (18% at worst), where guessing mid-gap is 27% off. Any that it didn't find in the gap (2) count as at its edge. That passed our mark. As it's run here, against 33 measured levels of 4d and 5d metals on a site (21 in Si or Ge), this method was 0.18 eV off on average, or 14% of the gap (35% at worst), and mostly too high, where guessing mid-gap is 26% off. Any that it didn't find in the gap (5) count as at its edge. That passed our mark. The tests of the method as it's run here weren't blind: the calculation, and our rules for which values count, were refined after results on those cases had been seen, though nothing was fitted to them. Formation energies were checked only for 8 interstitial 3d metals in Si, and were 0.43 eV (16%) from measured ones on average, and mostly too low.", "formation_energies": "They are VASP's, all lowered by 0.02 eV, which is our DFT code's difference from it on single points at a charge of 0, each with its own elements. That is because VASP's PAW files here are lighter."}, "values": {"host_band_gap_in_HSE06_eV": 1.14, "stable_charges": [0], "further_charges_may_be_stable": true, "transition_levels": [], "formation_energy_with_fermi_level_at_valence_band_top_eV": {"+3": 3.38, "+2": 2.66, "+1": 2.56, "0": 2.52, "-1": 4.05}, "formation_energy_with_fermi_level_in_mid_gap_eV": 2.52, "growth_for_these_energies": {"favours_the_defect": "most", "chemical_potentials_from_elements_at_0_K_eV": {"Pt": -1.38}, "in_equilibrium_with": ["solid PtSi from the Materials Project"]}}, "bader_charges": {"method": "Bader's partition of r²SCAN's density in our DFT code, on VASP's structures and spins, in units of e. They are usually much smaller than formal charges.", "doubt": "For this defect, or for many in silicon, our DFT code warned of the partition, or left some electrons in basins without a nucleus. So all these charges may be far off.", "by_the_cell's_charge": {"0": {"guest": -1.34, "nearest_neighbours": [{"element": "Si", "count": 6, "mean_charge": 0.06, "in_the_perfect_crystal": 0.0}]}}}, "second_code": {"method": "Our DFT code repeated the stable states in r²SCAN as single points on VASP's structures and spins, with its own PAW files and its own energies of the elements. It then searched each for a lower electronic state, with the spin free and the atoms held. The structures, the band edges, any change in a larger supercell and any hydrogen-like estimate are taken from the first calculation, so those aren't checked.", "formation_energy_from_the_elements_in_mid_gap": {"VASP_eV": 1.16, "dft_eV": 1.14, "difference_as_percent": -1.7}, "search_by_charge": {"0": "It found no state more than 0.05 eV lower."}}}, "HSE06": {"method": {"name": "HSE06 supercell at one k-point, with the atoms relaxed from where r²SCAN left them after a search in PBEsol, and corrected for its size, with r²SCAN's changes of energy in a larger supercell of 128 atoms at four k-points", "program": "Our DFT code, after the semilocal runs in VASP 6.6.1, with our own scripts for the search, the relaxations and the size correction", "known_error": "As it's run here, against 9 measured levels of interstitials (all in Si or Ge), this method was 0.13 eV off on average, or 12% of the gap (28% at worst), where guessing mid-gap is 26% off. Any that it didn't find in the gap (2) count as at its edge. That missed our pass mark, since it lacked over a fifth of the levels. It gave no value for 1 more. As it's run here, against 33 measured levels of 4d and 5d metals on a site (21 in Si or Ge), this method was 0.12 eV off on average, or 10% of the gap (32% at worst), and mostly too high, where guessing mid-gap is 26% off. Any that it didn't find in the gap (6) count as at its edge. That passed our mark. The tests of the method as it's run here weren't blind: the calculation, and our rules for which values count, were refined after results on those cases had been seen, though nothing was fitted to them."}, "values": {"host_band_gap_eV": 1.14, "stable_charges": [0], "further_charges_may_be_stable": true, "transition_levels": []}}, "DD-RSH-CAM": {"method": {"name": "DD-RSH-CAM supercell at one k-point, with the atoms relaxed from where r²SCAN left them after a search in PBEsol, and corrected for its size, with r²SCAN's changes of energy in a larger supercell of 128 atoms at four k-points", "program": "Our DFT code, after the semilocal runs in VASP 6.6.1, with our own scripts for the search, the relaxations and the size correction", "known_error": "As it's run here, against 9 measured levels of interstitials (all in Si or Ge), this method was 0.23 eV off on average, or 20% of the gap (54% at worst), and mostly too high, where guessing mid-gap is 26% off. Any that it didn't find in the gap (2) count as at its edge. That missed our pass mark, since it lacked over a fifth of the levels. It gave no value for 1 more. As it's run here, against 31 measured levels of 4d and 5d metals on a site (21 in Si or Ge), this method was 0.17 eV off on average, or 13% of the gap (32% at worst), and mostly too high, where guessing mid-gap is 25% off. Any that it didn't find in the gap (6) count as at its edge. That passed our mark. It gave no value for 2 more. The tests of the method as it's run here weren't blind: the calculation, and our rules for which values count, were refined after results on those cases had been seen, though nothing was fitted to them."}, "values": {"host_band_gap_eV": 1.09, "stable_charges": [0], "further_charges_may_be_stable": true, "transition_levels": []}}}, "agreement": "The functionals r²SCAN, HSE06 and DD-RSH-CAM agree that this defect stays neutral, with no donor or acceptor level. Further charges may be stable in each. These results aren't independent: the hybrids start from r²SCAN's structures and spins, or from each other's, and try no other charge, and r²SCAN takes HSE06's band edges.", "formation_energy_from_the_elements_in_mid_gap": {"about": "The guest comes from its element at 0 K, and any atom that it replaces returns to its own, so no compound limits their chemical potentials. The Fermi level is in the middle of HSE06's gap, and each method has its own lowest charge there. The elements have r²SCAN's structures and magnetic orders in each method, but for weak moments and moves worth under 0.05 eV, and any change that r²SCAN found in a larger supercell is added in each. Unless it's noted otherwise, the r²SCAN and rev-vdW-DF2 values are VASP's, shifted by our DFT code's difference from it on single points in r²SCAN. The HSE06 value comes from the same code and supercells as its levels, with no dispersion forces. The rev-vdW-DF2 value comes from single points in VASP on r²SCAN's structures and spins, at each charge within 0.5 eV of the lowest in r²SCAN. HSE06's and rev-vdW-DF2's formation energies haven't been checked against measurements. HSE06's value rests on elemental Pt, and a hybrid is poorly suited to a metal with partly filled d bands.", "r²SCAN": {"program": "VASP, shifted towards our DFT code", "charge": 0, "energy_eV": 1.14}, "HSE06": {"program": "our DFT code", "charge": 0, "energy_eV": 0.94, "by_charge_with_fermi_level_at_valence_band_top_eV": {"0": 0.94}}, "rev-vdW-DF2": {"program": "VASP, shifted towards our DFT code", "charge": 0, "energy_eV": 1.28}, "agreement": {"on_the_sign": "they agree", "spread_eV": 0.34, "spread_as_percent_of_the_mean_size": 30}}, "explaining_quantities": {"about": "These are for the first supercell, and the charges that came out stable, except those whose energy is only an estimate. Each functional relaxes from the last one's structure, and stops once it's predicted to gain under 8 meV more (16 in r²SCAN, after its first step), so distances may be a few hundredths of an Å off its own minimum, or still the last one's. One k-point can split bonds that should be equal, by as much as 6% for a soft centre in a narrow gap, and so a splitting of that size doesn't show a real distortion. A guest's move off its site may be false too. Orbitals are Kohn–Sham ones at the supercell's one k-point, which misses the band edges, and count from that functional's own valence-band top with no correction for the cell's charge, so they aren't transition levels. The nearest atoms needn't all be bonded.", "host_band_edges_on_r²SCAN's_structure_with_the_mean_potentials_aligned": {"r²SCAN": {"valence_band_top_eV": 0.0, "conduction_band_bottom_eV": 0.79}, "HSE06": {"valence_band_top_eV": -0.26, "conduction_band_bottom_eV": 0.88}}, "host_static_permittivity_in_r²SCAN_principal_values": [11.7, 11.7, 11.7], "r²SCAN": {"moments_and_shares": "within VASP's atomic spheres", "by_charge": {"0": {"nearest_atoms_Å": {"Si": [2.39, 2.39, 2.39, 2.43, 2.45, 2.47]}, "largest_move_of_a_host_atom_Å": 0.18, "the_cell's_moment_μB": 0, "highest_filled_orbital": {"eV": -0.07, "percent_on_the_guest": 10}, "lowest_empty_orbital": {"eV": 1.08, "percent_on_the_guest": 20}}}}, "HSE06": {"moments_and_shares": "Hirshfeld's and Voronoi's, in our DFT code", "by_charge": {"+2": {"is_settled": false, "nearest_atoms_Å": {"Si": [2.36, 2.37, 2.43, 2.43, 2.43, 2.43]}, "largest_move_of_a_host_atom_Å": 0.21, "the_cell's_moment_μB": 0, "highest_filled_orbital": {"eV": -0.56, "percent_on_the_guest": 7}, "lowest_empty_orbital": {"eV": 0.63, "percent_on_the_guest": 8}}, "+1": {"is_settled": false, "nearest_atoms_Å": {"Si": [2.39, 2.39, 2.4, 2.41, 2.41, 2.43]}, "largest_move_of_a_host_atom_Å": 0.17, "the_cell's_moment_μB": 1, "moment_on_the_guest_μB": 0.12, "highest_filled_orbital": {"eV": -0.09, "percent_on_the_guest": 6}, "lowest_empty_orbital": {"eV": 0.42, "percent_on_the_guest": 10}}, "0": {"nearest_atoms_Å": {"Si": [2.38, 2.39, 2.39, 2.42, 2.45, 2.46]}, "largest_move_of_a_host_atom_Å": 0.18, "the_cell's_moment_μB": 0, "highest_filled_orbital": {"eV": -0.12, "percent_on_the_guest": 5}, "lowest_empty_orbital": {"eV": 1.46, "percent_on_the_guest": 5}}}}, "DD-RSH-CAM": {"moments_and_shares": "Hirshfeld's and Voronoi's, in our DFT code", "by_charge": {"+2": {"is_settled": false, "nearest_atoms_Å": {"Si": [2.37, 2.37, 2.43, 2.43, 2.43, 2.43]}, "largest_move_of_a_host_atom_Å": 0.2, "the_cell's_moment_μB": 0, "highest_filled_orbital": {"eV": -0.55, "percent_on_the_guest": 6}, "lowest_empty_orbital": {"eV": 0.67, "percent_on_the_guest": 7}}, "+1": {"is_settled": false, "nearest_atoms_Å": {"Si": [2.39, 2.39, 2.4, 2.41, 2.41, 2.43]}, "largest_move_of_a_host_atom_Å": 0.16, "the_cell's_moment_μB": 1, "moment_on_the_guest_μB": 0.1, "highest_filled_orbital": {"eV": -0.08, "percent_on_the_guest": 5}, "lowest_empty_orbital": {"eV": 0.44, "percent_on_the_guest": 8}}, "0": {"nearest_atoms_Å": {"Si": [2.38, 2.39, 2.39, 2.42, 2.45, 2.46]}, "largest_move_of_a_host_atom_Å": 0.18, "the_cell's_moment_μB": 0, "highest_filled_orbital": {"eV": -0.12, "percent_on_the_guest": 4}, "lowest_empty_orbital": {"eV": 1.42, "percent_on_the_guest": 5}}}}}, "structure": {"host": {"relaxed_in": "r²SCAN", "relaxed_by": "our DFT code", "origin_choice": 2, "cell": {"a": 5.444}, "sites": [["Si", "8a", 0.125, 0.125, 0.125]], "starting_structure": "a measured one from the Crystallography Open Database"}, "defect_in_r²SCAN": {"supercell_vectors_Å": [[8.167, -8.167, 0.0], [8.167, 0.0, 8.167], [0.0, -8.167, 8.167]], "the_16_nearest_atoms_from_the_guest_by_charge_Å": {"0": [["Si", 1.93, 1.01, -0.96], ["Si", -1.02, -1.94, -0.95], ["Si", -1.0, 0.97, 1.94], ["Si", 0.45, -0.46, -2.34], ["Si", 0.47, 2.36, 0.46], ["Si", -2.38, -0.48, 0.46], ["Si", 1.72, -1.73, 1.74], ["Si", 3.2, -0.4, 0.42], ["Si", 0.39, -3.21, 0.43], ["Si", 0.39, -0.41, 3.22], ["Si", -0.92, 0.91, -3.63], ["Si", -0.92, 3.66, -0.9], ["Si", -3.67, 0.91, -0.9], ["Si", -2.27, 2.26, -2.24], ["Si", 1.82, -1.83, -3.62], ["Si", 1.82, 3.65, 1.85]]}}}, "notes": {"on all the methods": ["Charges from +4 to −2 were calculated, in a supercell of 54 atoms whose images lie 11.5 Å apart. There, at one mean-value k-point, away from Γ, VASP relaxed 64 defect structures with PBEsol, and then, with r²SCAN, the best at each charge that the defect held. A relaxation stops, often at its first step in the second functional, once it is predicted to gain under 4 meV more in the first or 8 meV in the second (16 after its first step), and that gain is counted. One that runs out of steps may have up to 50 meV left. The size correction (after Kumagai and Oba) uses a static permittivity of 11.7. Of the structures in PBEsol, 40 began from random places, at charges of +2, +1, 0 and −1, and two of these came to no usable end. Where PBEsol left other forms near the best there, the lowest few were relaxed in r²SCAN too. Last, seven in PBEsol began from the best structure of a nearby charge. That stage found no clearly lower state that is counted. Since the first supercell's size can decide between close structures, three more of them, at charges of +1 and 0, were relaxed in r²SCAN in a larger one too. No clearly lower state came of that.", "Only its likeliest places and some random ones were calculated, so a lower one may have been missed.", "A guest that takes a host atom's site, and leaves that atom between the others, can count as this defect too, but the search often misses such forms. The values aren't compared with those of the two as separate defects, which may cost less.", "Only the nearest neighbours are listed, so longer bonds may be left out.", "Every value leaves out spin–orbit coupling, which in r²SCAN narrows the host's gap by 0.02 eV (2%). It is strong in the 5d shell of Pt, so any level or spin that involves that shell is less sure.", "The host was relaxed with its symmetry kept. On a coarser k-mesh that both codes took, VASP's gap with the supercell's PAW files differs from our DFT code's in HSE06 by +0.010 eV (+0.9%), and in DD-RSH-CAM by +0.034 eV (+3.1%).", "DD-RSH-CAM's share of exact exchange comes from the electronic permittivity in r²SCAN, and wasn't made self-consistent. Fitted to the screening in the random-phase approximation on r²SCAN's bands, its inverse range is 1.23 Å⁻¹.", "The search can still miss a lower structure. In 91 settled defects of a random sample, twelve further random starting structures at each charge that they held lowered the least energy at some Fermi level by over 0.1 eV in 11, in r²SCAN's first supercell. The median of those falls was 0.4 eV (17% of the gap), and the largest 1.9 eV. Counting unstable charges too, 27 of 424 states fell by over 0.1 eV. This record's values include no such further random structures.", "To scale any error here, 0.1 eV is 8.8% of this crystal's gap in HSE06. The tests and other runs of ours that the methods' notes cite mostly used earlier builds of the programs."], "on r²SCAN": ["Aligned by the mean electrostatic potential, HSE06's valence-band top lies 0.26 eV below r²SCAN's, and its conduction-band bottom 0.09 eV above r²SCAN's, whose gap is 0.79 eV with the supercell's settings. Unless it is said below, a deep level stays put while those edges move, so its depth changes by that edge's shift.", "With r²SCAN, VASP also relaxed the states that are stable or nearly so in a larger supercell, of 128 atoms whose images lie 15.4 Å apart, and corrected them likewise. That changed their energies by +0.07 eV at +2, +0.06 eV at +1 and +0.09 eV at 0. In that cell they and the perfect crystal were last relaxed with four k-points in place of one, which by itself changed their energies by up to 0.05 eV, except that a state with a trapped or a widely spread carrier kept one, and takes that change from a state without it. The results include those changes, while the structures are the first cell's. Any other charge takes the change of the nearest one that was repeated. Counting from the valence-band top, the first cell alone gave no level in the gap.", "The defect is neutral at every Fermi level, with no level in the gap. No positive state was found to be stable in the gap (though the crossing (+1/0) lies only 0.04 eV inside the valence band). No negative state was found to be stable in the gap (though the crossing (0/−1) lies only 0.39 eV inside the conduction band).", "At a charge of 0, it has 6 Si at 2.39 to 2.47 Å.", "From its element at 0 K, whatever else that would form, it costs 1.38 eV less.", "Where Pt has a partly filled d or f shell, its levels are less sure, since r²SCAN misplaces such a shell. At a charge of +1 the defect misses being stable only because an empty level with a wide orbital is taken to move with the valence-band top. If that level is really the defect's own, the defect may turn positive in the gap after all.", "These numbers aren't settled, and are only for information. With the Fermi level at the valence-band top, the formation energy came out at 4.83 eV at a charge of +4.", "With the Fermi level at the valence-band top, the formation energy is 6.05 eV at a charge of −2. By these runs that charge is never stable, and in a larger cell the defect may not keep it.", "At a charge of +3, +2, +1 and −1, where it isn't stable, the last carriers may be the band's own, which only so small a cell holds near the defect. The size correction reaches 1.6 eV in the first supercell, so the energy at a charge of +3 is less sure.", "The chemical potentials rest on energies at 0 K in r²SCAN, by our DFT code, of the elements, the host and any competing phases, each relaxed within its symmetry and searched for lower magnetic states in small cells. Those phases were picked from lists of known and predicted crystals by earlier calculations and learned potentials' estimates, so one may have been missed. Unmeasured cells that seem to be only the host with a little of the guest weren't counted."], "on HSE06": ["Our DFT code then relaxed the perfect cell and eight of the defect's structures in HSE06, on the same lattice. The perfect cell's atoms hardly moved. The valence-band top is the perfect cell's highest level, moved by HSE06's step from its k-point to the true top, and the gap of 1.1 eV is HSE06's by our DFT code.", "A charge of +1 or +2 isn't counted, since its last carriers may belong to the host, and stay near the defect only in so small a cell. But it may be a real state of the defect.", "At each structure's end our DFT code searched for a lower electronic state, with the net spin free. The atoms were held in that search, so it can miss a state that is lower only once they have moved. For the states that count it found none more than 0.03 eV lower.", "With r²SCAN, VASP also relaxed the states that are stable or nearly so in a larger supercell, of 128 atoms whose images lie 15.4 Å apart, and corrected them likewise. That changed their energies by +0.07 eV at +2, +0.06 eV at +1 and +0.09 eV at 0. In that cell they and the perfect crystal were last relaxed with four k-points in place of one, which by itself changed their energies by up to 0.05 eV, except that a state with a trapped or a widely spread carrier kept one, and takes that change from a state without it. HSE06 wasn't run in that cell, and its energies at those charges are given the same changes. Any other charge takes the change of the nearest one that was repeated.", "As the Fermi level rises through the gap, the defect's charge seems to go from +2 to +1, then 0. (+2/+1) isn't settled, and came out 0.05 eV above the valence-band top and 1.09 eV below the conduction-band bottom. (+1/0) isn't settled, and came out 0.07 eV above the valence-band top and 1.07 eV below the conduction-band bottom. No negative state was found to be stable in the gap (though the crossing (0/−1) lies only 0.32 eV inside the conduction band).", "Counting from the valence-band top, the study from r²SCAN's energies, in the same gap, has no level in the gap.", "At a charge of +2, it has 6 Si at 2.36 to 2.43 Å. At a charge of +1, with one unpaired electron and 47% of the atoms' spin on one Pt and four Si, it has 6 Si at 2.39 to 2.43 Å. At a charge of 0, it has 6 Si at 2.38 to 2.46 Å.", "The defect's own relaxation in HSE06 gained 0.01 eV at +4, 0.01 eV at +3, 0.02 eV at +2, 0.02 eV at +1, 0.01 eV at 0, 0.01 eV at −1 and 0.01 eV at −2.", "Where Pt has a partly filled d or f shell, its levels are less sure, since its starting structures and spins come from semilocal functionals, and a hybrid too can misplace such a shell. That near the valence-band top, and at so high a charge, (+2/+1) may not lie in the gap at all, given the error of the correction for the cell's size."], "on DD-RSH-CAM": ["Our DFT code then relaxed the perfect cell and eight of the defect's structures in DD-RSH-CAM, on the same lattice. The perfect cell's atoms hardly moved. The valence-band top is the perfect cell's highest level, moved by DD-RSH-CAM's step from its k-point to the true top, and the gap of 1.1 eV is DD-RSH-CAM's by our DFT code. DD-RSH-CAM's share of exact exchange falls from 100% at short range to 8% at long range, which is the inverse of the crystal's electronic permittivity, and is half way between at 0.4 Å.", "A carrier is widely spread in the hybrid. In so small a cell such a hole's exchange with itself and the size correction tend to make its level too deep, and it may really be shallow. The levels beside a charge of +1 aren't settled.", "A charge of +1 or +2 isn't counted, since its last carriers are probably the band's own, which only so small a cell holds near the defect.", "At each structure's end our DFT code searched for a lower electronic state, with the net spin free. The atoms were held in that search, so it can miss a state that is lower only once they have moved. For the states that count it found none more than 0.03 eV lower.", "With r²SCAN, VASP also relaxed the states that are stable or nearly so in a larger supercell, of 128 atoms whose images lie 15.4 Å apart, and corrected them likewise. That changed their energies by +0.07 eV at +2, +0.06 eV at +1 and +0.09 eV at 0. In that cell they and the perfect crystal were last relaxed with four k-points in place of one, which by itself changed their energies by up to 0.05 eV, except that a state with a trapped or a widely spread carrier kept one, and takes that change from a state without it. DD-RSH-CAM wasn't run in that cell, and its energies at those charges are given the same changes. Any other charge takes the change of the nearest one that was repeated.", "As the Fermi level rises through the gap, the defect's charge seems to go from +2 to +1, then 0. (+2/+1) isn't settled, and came out 0.06 eV above the valence-band top and 1.02 eV below the conduction-band bottom. (+1/0) isn't settled, and came out 0.08 eV above the valence-band top and 1.01 eV below the conduction-band bottom. No negative state was found to be stable in the gap (though the crossing (0/−1) lies only 0.28 eV inside the conduction band).", "Counting from the valence-band top, the study from r²SCAN's energies, in HSE06's gap of 1.1 eV, has no level in the gap.", "At a charge of +2, it has 6 Si at 2.37 to 2.43 Å. At a charge of +1, with one unpaired electron and 42% of the atoms' spin on one Pt and four Si, it has 6 Si at 2.39 to 2.43 Å. At a charge of 0, it has 6 Si at 2.38 to 2.46 Å.", "In DD-RSH-CAM some of the charge is in a band at a charge of −2, so that state is left out.", "The defect's own relaxation in DD-RSH-CAM gained 0.00 eV at +4, 0.01 eV at +3, 0.01 eV at +2, 0.02 eV at +1, 0.01 eV at 0 and 0.01 eV at −1. At a charge of +1 a carrier has a wide orbital, which in so small a cell gains up to 0.16 eV too much by exchange with itself, so it may be bound that much less.", "Where Pt has a partly filled d or f shell, its levels are less sure, since its starting structures and spins come from semilocal functionals, and a hybrid too can misplace such a shell. That near the valence-band top, and at so high a charge, (+2/+1) may not lie in the gap at all, given the error of the correction for the cell's size."]}, "run_times": ["HSE06 single point, with a search for lower states, in our DFT code (54 atoms): 12 s on one H100.", "HSE06 relaxation, with a search for lower states, in our DFT code (54 atoms): 10 s on one H100.", "HSE06 band edges of the host in our DFT code (2 atoms): 4 s on 16 vCPUs (AMD EPYC).", "HSE06 relaxation, with a search for lower states, in our DFT code, 8 runs (55 atoms): 148 to 925 s each on 8 vCPUs (AMD EPYC, Intel Xeon).", "DD-RSH-CAM single point, with a search for lower states, in our DFT code (54 atoms): 18 s on one H100.", "DD-RSH-CAM relaxation, with a search for lower states, in our DFT code (54 atoms): 13 s on one H100.", "DD-RSH-CAM band edges of the host in our DFT code (2 atoms): 4 s on 16 vCPUs (AMD EPYC).", "DD-RSH-CAM relaxation, with a search for lower states, in our DFT code, 8 runs (55 atoms): 169 to 836 s each on 8 vCPUs (AMD EPYC, Intel Xeon).", "HSE06 single point of a reference in our DFT code (1 atoms): 9 s on 8 vCPUs (AMD EPYC).", "r²SCAN single point, with a search for lower states, in our DFT code, 2 runs (54 to 55 atoms): 48 to 99 s each on 8 vCPUs (AMD EPYC, Intel Xeon).", "r²SCAN single point of a reference in our DFT code (1 atoms): 3 s on 8 vCPUs (AMD EPYC)."]}